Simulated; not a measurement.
{"formula": "Ba2Au7As", "space_group": "P-4m2", "property": "Mössbauer parameters", "of": {"nucleus": "197Au"}, "method": {"name": "r²SCAN", "program": "dft", "known_error": "Those of linear gold(I) were 11 to 38% too small, and those of square-planar gold(III) up to 1.9 mm/s off, most of all where the measured one is near zero."}, "notes": ["Spin–orbit coupling is left out, which can move the gradients at and beside Au. In our tests it moved some heavy elements' by next to nothing, and Bi's in Bi₂Se₃ by over half.", "Where the asymmetry is near 1, the signs and Vzz's axis say little.", "The line was fitted to shifts from −1.47 to +2.45 mm/s, so one outside that range may be further off."], "structure": {"cell": {"a": 4.851, "c": 10.429}, "sites": [["Ba", "2g", 0, 0.5, 0.2457], ["Au", "1a", 0, 0, 0], ["Au", "1b", 0.5, 0.5, 0], ["Au", "1c", 0.5, 0.5, 0.5], ["Au", "2g", 0, 0.5, 0.6074], ["Au", "2g", 0, 0.5, 0.8674], ["As", "1d", 0, 0, 0.5]], "relaxed_in": "r²SCAN", "starting_structure": "a calculated one from the Alexandria database"}, "values": {"sites": {"Au1": {"isomer_shift_mm_per_s": null, "quadrupole_splitting_mm_per_s": 0.86, "Vzz_1e21_V_per_m2": 8.07, "asymmetry": 0, "Vzz_axis": "along c"}, "Au2": {"isomer_shift_mm_per_s": null, "quadrupole_splitting_mm_per_s": 1.05, "Vzz_1e21_V_per_m2": 9.86, "asymmetry": 0, "Vzz_axis": "along c"}, "Au3": {"isomer_shift_mm_per_s": null, "quadrupole_splitting_mm_per_s": 1.7, "Vzz_1e21_V_per_m2": 16.0, "asymmetry": 0, "Vzz_axis": "along c"}, "Au4": {"isomer_shift_mm_per_s": null, "quadrupole_splitting_mm_per_s": 1.01, "Vzz_1e21_V_per_m2": 8.4, "asymmetry": 0.94, "Vzz_axis": "at right angles to c"}, "Au5": {"isomer_shift_mm_per_s": null, "quadrupole_splitting_mm_per_s": -1.16, "Vzz_1e21_V_per_m2": -10.7, "asymmetry": 0.34, "Vzz_axis": "along c (towards a neighbouring Au)"}}}, "ground_state": {"method": "r²SCAN", "program": "dft", "energy_above_hull_meV_per_atom": 107, "magnetic_order": "none"}, "notes_on_the_results": {"notes": ["The parameters are for atoms at rest. Velocities are for the γ ray of 77.3 keV. The splitting has the sign of eQVzz, for the ground level's tabulated quadrupole moment Q of +547 mb (Stone, IAEA, INDC(NDS)-0833, 2021). A site's number counts its element's sites in the structure's order.", "At Au1 the isomer shift comes out as +3.41 mm/s.", "At Au2 the isomer shift comes out as +3.27 mm/s.", "At Au3 the isomer shift comes out as +2.81 mm/s.", "At Au4 the isomer shift comes out as +2.35 mm/s.", "At Au5 the isomer shift comes out as +2.98 mm/s.", "By Löwdin's projections in the DFT code, Au2's d orbitals hold 9.79 electrons, and dxy + dx²−y² − (dxz + dyz)/2 − dz² is +0.01, with z along the axis of Vzz; Au3's d orbitals hold 9.77 electrons, and dxy + dx²−y² − (dxz + dyz)/2 − dz² is −0.01, with z along the axis of Vzz; Au5's d orbitals hold 9.76 electrons, and dxy + dx²−y² − (dxz + dyz)/2 − dz² is −0.01, with z along the axis of Vzz. These counts move charge from anions to cations, so they compare only between sites with like neighbours, and to about 0.03 electron. A positive imbalance makes Vzz more positive, but uneven p orbitals, which aren't counted, often outweigh it.", "The isomer shift is against a source in Pt, from the density at the nucleus by a straight line that is fitted to the measured shifts of 12 sites. It misses those by nearly a fifth of their range, so the shift isn't given as a value."]}, "run_times": {"this_property": ["r²SCAN single point with electric field gradients (10 atoms, 1,620 k-points): 1.7 min on 4 vCPUs (Intel Xeon).", "r²SCAN single point with electric field gradients on a coarser k-mesh as a check (10 atoms, 768 k-points): 43 s on 4 vCPUs (Intel Xeon).", "r²SCAN single point (10 atoms, 384 k-points): 34 s on 4 vCPUs (AMD EPYC).", "Together these used 12 vCPU-minutes."]}}